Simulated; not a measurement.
{"formula": "C4H12AlF5N10", "space_group": "Fdd2", "property": "surface energy and band edges", "of": {"face": "(1 0 0)", "termination": "H, with H (out of CH) at 0.50 Å, N (out of N2H) at 0.97 Å, NH (out of N2H) at 1.38 Å, H at 1.55 Å, C (out of CH) at 1.70 Å, F at 2.04 Å and CN at 2.42 Å beneath it as cut"}, "method": {"name": "r²SCAN+rVV10 on a slab", "program": "dft"}, "notes": ["The cut isn't flat, but goes round some atoms.", "The slab is bare and stoichiometric. A learned potential (PET-OMat) chose its cut and starting positions, from which r²SCAN+rVV10 relaxed it, with its middle held.", "The remaining notes are on the crystal's structure and ground state.", "The gap in r²SCAN+rVV10 is typically 20 to 30% too narrow, by our tests."], "caution": "Some of these results are doubtful; see the notes after them.", "structure": {"cell": {"a": 20.554, "b": 29.51, "c": 3.637}, "sites": [["Al", "8a", 0, 0, -0.0203], ["C", "16b", 0.0628, 0.1878, 0.7825], ["C", "16b", 0.0971, 0.1246, 0.5306], ["N", "16b", 0.0151, 0.1589, 0.8264], ["N", "16b", 0.0369, 0.1196, 0.6592], ["N", "16b", 0.0611, 0.2323, 0.8793], ["N", "16b", 0.1145, 0.168, 0.6044], ["N", "16b", 0.1174, 0.3436, 0.6128], ["H", "16b", 0.0133, 0.0901, 0.7254], ["H", "16b", 0.0252, 0.2388, 1.0636], ["H", "16b", 0.0701, 0.3489, 0.5383], ["H", "16b", 0.1045, 0.2465, 0.9572], ["H", "16b", 0.0943, 0.4332, 0.746], ["H", "16b", 0.1109, 0.0647, 0.267], ["F", "8a", 0, 0, 0.479], ["F", "16b", 0.0335, 0.4436, 0.4784], ["F", "16b", 0.0806, 0.0226, 0.9764]], "relaxed_in": "r²SCAN+rVV10", "starting_structure": "a measured one from the Crystallography Open Database", "slab": {"atoms": 192, "thickness_A": 30.8, "surface_cell": {"a": 3.64, "b": 14.87, "gamma": 97.0}}}, "values": {"surface_energy_J_per_m2": null, "ionisation_energy_eV": null, "electron_affinity_eV": null}, "ground_state": {"method": "r²SCAN+rVV10", "program": "dft", "energy_above_hull_meV_per_atom": 85, "magnetic_order": "none"}, "notes_on_the_results": {"notes": ["More than 3.5 Å below the face, neighbouring atoms move 1.5 Å against each other as the slab relaxes, so it may no longer be a piece of this crystal. So its figures are unreliable, and none is given as a value.", "The cut breaks only long contacts and hydrogen bonds, 3.7 H–F (1.61 Å), 3.7 H···F (1.83 Å) and 3.7 H···N (1.93 Å) per nm², for the two new faces together."], "on_the_method": {"known_error": "None applies, since it gives no value."}}, "run_times": {"this_property": ["The learned potential PET-OMat, first guess at the structure, which DFT may not use (64 atoms): 23 s on 4 vCPUs (AMD EPYC).", "The learned potential PET-OMat, screening and relaxations of candidate slabs, 3 runs: from 4.5 min (at most 128 atoms, 1 face) to 15 min (at most 200 atoms, 4 faces) on 16 vCPUs (AMD EPYC), summing to 29 min.", "r²SCAN+rVV10 single point, 5 runs: from 29 s (64 atoms, 36 k-points) to 1.9 min (320 atoms, 4 k-points, cell with vacuum) on 16 vCPUs (Intel Xeon), summing to 5.2 min.", "r²SCAN+rVV10 relaxation in a fixed cell, 2 runs (10 k-points, cell with vacuum): 1.8 min (128 atoms, 10 steps) and 4.8 min (192 atoms, 17 steps) on 16 vCPUs (Intel Xeon).", "r²SCAN+rVV10 single point with band energies, 2 runs: 12 s (64 atoms, 24 k-points, bands at 1 k-point) and 12 min (192 atoms, 12 k-points, bands at 26 k-points, cell with vacuum) on 16 vCPUs.", "HSE06 single point (64 atoms, 24 k-points): 42 s on 32 vCPUs (AMD EPYC).", "Together these used 14 vCPU-hours.", "These runs were for 2 cuts of its faces together."]}}